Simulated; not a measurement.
{"formula": "SrSnV2O8", "space_group": "C2/c", "property": "point defect", "of": {"defect": "Mo on V's site"}, "method": {"name": "r²SCAN supercell at one k-point, searched from several starting structures in PBEsol, relaxed in VASP, given its energies by single points in our DFT code, corrected for its size, and set against HSE06's band edges", "program": "VASP 6.6.1 for the supercells' structures, with our DFT code for their energies, our DFT code for the band edges and the permittivity, and pydefect 0.10.1 for the correction", "known_error": "Twenty donors' levels were 0.15 eV from measured ones on average, but the seven deeper than 0.1 eV were 0.4 off and the worst 1.4; formation energies were 0.5 eV off for Schottky and Frenkel pairs, nearly all in halides, and a like calculation of neutral oxygen vacancies was 0.8 eV off. All those tests but the oxygen vacancies' had VASP's energies for the supercells, and not our DFT code's. The cells weren't relaxed again in our DFT code, which would usually change the energies only slightly. A capture's relaxation and emission peak are more sensitive to that."}, "notes": ["Charges from +1 to −1 were calculated, in a supercell of 96 atoms whose images lie 10.3 Å apart. There, at one mean-value k-point, away from Γ, VASP relaxed eleven defect structures with PBEsol, and then, with r²SCAN, the best at each charge that the defect held. A relaxation stops, often at its first step in the second functional, once it is predicted to gain under 4 meV more in the first or 8 meV in the second, and that gain is counted. One that runs out of steps may have up to 50 meV left. The size correction (after Kumagai and Oba) uses a static permittivity of 7.3 to 10.4 by axis.", "Where Mo has a partly filled d or f shell, its levels are less sure, since r²SCAN misplaces such a shell.", "The remaining notes are on the crystal's structure and ground state.", "In our tests on thirteen oxides of pentavalent V, the gap in r²SCAN was from 13% narrower than the measured one to 30% wider, and more often wider."], "caution": "Some of these results are doubtful; see the notes after them.", "structure": {"cell": {"a": 16.718, "b": 5.669, "c": 8.583, "beta": 118.91}, "sites": [["Sr", "4e", 0, 0.6724, 0.25], ["Sn", "4c", 0.25, 0.25, 0], ["V", "8f", 0.1404, 0.2327, 0.2611], ["O", "8f", 0.0396, 0.2804, 0.087], ["O", "8f", 0.1375, 0.0408, 0.8557], ["O", "8f", 0.1589, 0.4722, 0.4033], ["O", "8f", 0.2254, 0.2254, 0.2083]], "relaxed_in": "r²SCAN", "starting_structure": "a guess, made by putting other elements into another crystal's structure, and relaxing or resizing it with learned potentials"}, "values": {"host_band_gap_eV": 4.86, "stable_charges": [1, 0, -1], "transition_levels": [{"charges": "+1/0", "above_valence_band_eV": 4.08, "below_conduction_band_eV": 0.77}, {"charges": "0/-1", "above_valence_band_eV": 4.46, "below_conduction_band_eV": 0.4}], "formation_energy_with_fermi_level_at_valence_band_top_eV": {"+1": -2.19, "0": 1.9, "-1": 6.36}, "formation_energy_with_fermi_level_in_mid_gap_eV": 0.24, "growth_for_these_energies": {"favours_the_defect": "most", "chemical_potentials_from_elements_at_0_K_eV": {"Mo": -3.35, "V": -4.31}, "in_equilibrium_with": ["solid SnO₂ from the Materials Project", "solid SrMoO₄ from the Materials Project", "solid SrV₄O₁₀ from the Materials Project"]}, "unpaired_electrons": {"+1": 0, "0": 1, "-1": 0}, "capture_of_a_carrier": {"charge_before": 0, "captures": "hole", "zero_phonon_line_eV": 4.08, "relaxation_energy_eV": 0.67, "mean_phonon_energy_meV": 86, "huang_rhys_factor": 7.8, "classical_barrier_to_nonradiative_capture_eV": 4.32, "emission_peak_if_radiative_eV": 3.41, "emission_width_at_300_K_eV": 0.59}}, "ground_state": {"method": "r²SCAN", "program": "our DFT code", "energy_above_hull_meV_per_atom": 0, "magnetic_order": "none"}, "notes_on_the_results": {"notes": ["Aligned by the mean electrostatic potential, HSE06's valence-band top lies 0.72 eV below r²SCAN's, and its conduction-band bottom 0.49 eV above r²SCAN's, whose gap is 3.65 eV with the supercell's settings. These values leave out spin–orbit coupling, which hardly changes the ground state's gap. Unless it is said below, a deep level stays put while those edges move, so its depth changes by that edge's shift.", "The formation energies and levels are from single points in our DFT code with r²SCAN, at the same k-point, on the structures that VASP relaxed: the perfect cell's and the defect's at charges of +1, 0 and −1. The elements' energies are our DFT code's too, as the chemical potentials are. The structures, the spins, the orbitals that decide which states count and the relaxation that follows a capture are VASP's. So are r²SCAN's own gap and band edges above, and the energy by which the perfect crystal traps a carrier, which therefore compares only roughly with the energies here.", "At a charge of +1, it has 4 O at 1.71 to 1.80 Å, where V had 4 O at 1.65 to 1.76 Å. At a charge of 0, with one unpaired electron and 49% of the atoms' spin on one Mo, it has 4 O at 1.74 to 1.84 Å, where V had 4 O at 1.65 to 1.76 Å. At a charge of −1, it has 4 O at 1.73 to 1.82 Å, where V had 4 O at 1.65 to 1.76 Å, and lies 0.4 Å off the site, and 2 O atoms have moved 0.6 to 0.8 Å off their sites.", "At a charge of 0 the defect can capture a hole from the valence-band top, which frees 4.08 eV. The atoms then move, by 1.9 amu^½ Å in mass-weighted distance, and give 0.67 eV to phonons, so the emission peaks at 3.41 eV. Of that relaxation, 0.29 eV is the correction for the cell's size, mostly for the ions' polarisation beyond it. The motion and its forces are only those within the cell. By the forces that set off that motion, the phonons' mean energy is 86 meV, and so the Huang–Rhys factor is 7.8. That makes the band 0.57 eV wide at half its height in the cold, and 0.59 eV at 300 K. The two states' parabolas cross 4.3 eV up, which is the classical barrier to capture without light. Any error in HSE06's gap passes into these energies. Stiff modes rule the phonons' mean energy, so the Huang–Rhys factor is a lower bound. This isn't the light of a transition within Mo's own d or f shells, which wasn't calculated. The hole is taken from its band's edge, though by this method it first traps itself in this crystal, by 0.51 eV, which would lower the zero-phonon line by as much. In our tests in GaN, this method's emission peaks were 0.15 to 0.9 eV too low.", "O₂ is taken as no richer than at 1000 K and 1 bar, and all else is at 0 K. With the Fermi level less than 2.19 eV above the valence-band top its energy is below zero, so it would form until it had pushed the Fermi level back.", "The level (0/−1) lies inside r²SCAN's own conduction band, and would leave the gap if it moved with that edge to HSE06's. By this method, the last electron at a charge of −1 is bound hardly more deeply, if at all, than one that traps itself in the perfect crystal, which gains 0.58 eV with its self-interaction avoided. So it may belong or pass to the host, and that charge may not be stable. Each charge's spin was chosen at a k-point that splits degenerate levels, and in PBEsol unless another came close there, so a higher one may be the true one. Only the nearest neighbours are listed, so longer bonds may be left out. In such a compound of V, HSE06's gap may be too wide as well as too narrow, and the levels' depths err with it. The edges' error also passes into the formation energies of charged states, and of those with a shallow or localised carrier."]}, "run_times": {"this_property": ["Our DFT code, HSE06 single point with band energies (24 atoms, 16 k-points, bands at 2 k-points): 61 s on 16 vCPUs (Intel Xeon).", "Our DFT code, r²SCAN single point with band energies (24 atoms, 60 k-points, bands at 4 k-points): 9 s on 16 vCPUs (Intel Xeon).", "Our DFT code, r²SCAN DFPT Γ-point phonons, permittivity and Born charges with their ground state (24 atoms, 24 k-points, further k-points of its own for the field's response): 54 s on 16 vCPUs (Intel Xeon).", "pydefect, finite-size charge corrections, 12 runs: 2 to 3 s each on 4 vCPUs (AMD EPYC), summing to 26 s.", "Our DFT code, r²SCAN single point, 4 runs (96 atoms, 1 k-point): from 32 s (charged cell) to 66 s on 4 vCPUs (Intel Xeon), summing to 3.5 min.", "Its runs, timed or not, include those on the perfect crystal, and any on an element, but not those behind its hull of competing phases."]}}